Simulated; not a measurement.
{"formula": "CoRhS4", "space_group": "P2_1/c", "property": "relaxed structure and formation energy", "method": {"name": "r²SCAN", "program": "dft", "known_error": "On magnetic metals in our tests, it missed measured formation enthalpies by 0.08 eV per atom and volumes by 2% on average. Its competing phases and elements may have used any of our builds. Put on one zero, their energies agreed within 0.13 meV per atom in nine of ten, but about one magnetic run in fifty ended in another state."}, "notes": ["A learned potential took the relaxation's first steps, and DFT finished it. No distortion of lower symmetry was looked for, except any that an order of spins or orbitals brings, so the crystal may be unstable against one.", "The hull is built from a list of measured and predicted phases of these elements, in the same method. Most of those were relaxed by a learned potential and then loosely by DFT, which in a few left the potential's cell as it was.", "In our tests the cohesive energies of 22 transition metals missed by 0.4 eV per atom on average, and a compound carries its elements' errors in proportion.", "The states at the Fermi level are averaged over about 0.1 eV.", "A label such as S1 counts that element's sites, in the structure's order.", "The formation energy is relative to ferromagnetic fcc Co (lower in r²SCAN than its usual form), fcc Rh and orthorhombic S₈.", "Our list of phases has no other structure of this formula, so none was compared.", "The relaxed crystal is itself among the listed phases, one from the Materials Project.", "Without a U, r²SCAN can turn an insulating sulfide or selenide with moments into a metal, as r²SCAN did GaV₄S₈ in our tests, though most such metals had no gap in HSE06 either.", "r²SCAN can give a metal moments that are too large, or that the real one lacks, and can choose the wrong order."], "structure": {"cell": {"a": 5.673, "b": 5.636, "c": 5.643, "beta": 90.05}, "sites": [["Co", "2a", 0, 0, 0], ["Rh", "2d", 0.5, 0, 0.5], ["S", "4e", 0.103, 0.1089, 0.6099], ["S", "4e", 0.3878, 0.6071, 0.6069]], "relaxed_in": "r²SCAN", "before_relaxation": {"source": "a calculated one from the Materials Project", "space_group": "P2_1/c", "cell": {"a": 5.667, "b": 5.639, "c": 5.643, "beta": 90.05}, "sites": [["Co", "2a", 0, 0, 0], ["Rh", "2d", 0.5, 0, 0.5], ["S", "4e", 0.103, 0.1082, 0.6092], ["S", "4e", 0.3882, 0.6066, 0.6064]]}}, "values": {"formation_energy_eV_per_atom": -0.513, "energy_above_hull_meV_per_atom": 6, "cohesive_energy_eV_per_atom": 4.18, "band_gap_eV": 0.0, "states_at_fermi_level_per_eV_per_atom": 0.23, "unenhanced_sommerfeld_coefficient_mJ_per_K2_per_mol_of_atoms": 0.55, "density_g_per_cm3": 5.34, "volume_Å3_per_atom": 15.04, "magnetic_order": "ferromagnetic", "kind_of_order_is_decided_in_this_method": true, "net_moment_μB_per_formula_unit": 2.0, "dimensions_of_bonding": 3, "is_polar": false, "nearest_neighbours_Å": {"S–S": 2.1, "Co–S": 2.36, "Rh–S": 2.38}, "neighbours": {"Co": "6 S at 2.36 Å [CoS₆ octahedron, angles 86 to 94°]", "Rh": "6 S (4 at 2.38 and 2 at 2.42 Å) [RhS₆ octahedron, angles 86 to 94°]", "S1": "1 S at 2.10 Å, 2 Co at 2.36 Å and 1 Rh at 2.42 Å", "S2": "1 S at 2.13 Å, 1 Co at 2.36 Å and 2 Rh at 2.38 Å"}, "shortest_distances_of_other_pairs_Å": {"Co–Co": 3.99, "Rh–Rh": 3.99, "Co–Rh": 4.0}, "lowest_mixture_of_other_formulas": [{"formula": "Co3RhS8", "space_group": "R-3", "share_of_atoms": 0.667, "formation_energy_eV_per_atom": -0.496, "structure_is_from": "our own calculations"}, {"formula": "RhS2", "space_group": "Pnma", "share_of_atoms": 0.333, "formation_energy_eV_per_atom": -0.568, "structure_is_by_analogy": true}], "energy_above_that_mixture_meV_per_atom": 6}, "notes_on_the_results": {"notes": ["Through its 6 S, Co shares corners with 4 Co (Co–S–Co 115°) and 8 Rh. Through its 6 S, Rh shares corners with 8 Co and 4 Rh (Rh–S–Rh 114°).", "It has no gap, as the valence and conduction bands overlap, by at least 0.63 eV."]}, "run_times": {"relaxation_and_ground_state": ["r²SCAN single point, 2 runs (12 atoms): 17 s (250 k-points, light settings) and 18 s (48 k-points, spin-polarised) on 4 vCPUs (AMD EPYC).", "r²SCAN single point, 20 runs (spin-polarised): from 9 s (12 atoms, 250 k-points, light settings) to 50 s (48 atoms, 64 k-points, light settings) on 16 vCPUs, summing to 8.0 min.", "r²SCAN relaxation (12 atoms, 250 k-points, spin-polarised, 6 steps): 23 s on 16 vCPUs (AMD EPYC).", "r²SCAN relaxation (24 atoms, 100 k-points, spin-polarised, 4 steps): 28 s on 16 vCPUs (AMD EPYC).", "r²SCAN single point, 3 runs (spin-polarised): from 29 s (12 atoms, 560 k-points) to 1.9 min (48 atoms, 140 k-points) on 16 vCPUs (AMD EPYC), summing to 3.3 min.", "r²SCAN single point with band energies, 5 runs (12 atoms, 560 k-points, spin-polarised): from 17 s (bands at 15 k-points) to 36 s (bands at 356 k-points) on 16 vCPUs (AMD EPYC), summing to 2.2 min.", "Together these used 3.9 vCPU-hours."]}}